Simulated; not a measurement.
{"formula": "Ag3Br2Cl", "space_group": "P3m1", "property": "orbital make-up of the electronic states", "method": {"name": "r²SCAN+rVV10, with Löwdin's projections of the states", "program": "our DFT code", "known_error": "In our tests on 61 crystals, our DFT code and VASP agreed within 0.05 eV on a centre and 1 point on a share nine times in ten, but another choice of orbitals often changes a share by 10 to 60% of itself, and typically moves a centre by 0.1 eV, or by 0.3 for an early metal's d and 0.7 for a metal's p."}, "notes": ["Our DFT code projects the states on free atoms' orbitals, made orthogonal by Löwdin's method, and our own script averages over energy, so counts and shares are approximate.", "A shell's centre is the mean energy of the middle 80% of its filled states, over all its element's atoms, and its marks are the means around their 10% and 90% points. Its count includes its share of the bonds, so a formally empty shell has one too.", "Energies are from the valence-band top, and states are counted down to −12 eV, or −17 for Br 4p and Cl 3p. A shell may have gaps between its marks, so its centre is a mean and needn't be a level. Weight in a distant band can pull a mark far out, and the centre too.", "The shares of the highest filled and the lowest empty state are means over any states that are degenerate with them. Those within 0.3 eV can differ, since a flatter band nearby can outweigh that state.", "These states are calculated without spin–orbit coupling, which would split Br 4p.", "The remaining notes are on the crystal's structure and ground state.", "r²SCAN+rVV10 puts Cu's and Ag's filled d levels too high, so such a compound's gap is typically 1 to 2 eV too narrow, and can close."], "caution": "Some of these results are doubtful; see the notes after them.", "structure": {"cell": {"a": 4.319, "c": 10.555}, "sites": [["Ag", "1a", 0, 0, 0], ["Ag", "1b", "1/3", "2/3", 0.3479], ["Ag", "1c", "2/3", "1/3", 0.6556], ["Br", "1a", 0, 0, 0.7469], ["Br", "1b", "1/3", "2/3", 0.0925], ["Cl", "1c", "2/3", "1/3", 0.4125]], "relaxed_in": "r²SCAN+rVV10", "starting_structure": "a calculated one from the Alexandria database"}, "values": {"filled_shells": {"Ag 4d": {"electrons_per_atom": 9.9, "centre_eV": -2.36, "lower_mark_eV": -4.1, "upper_mark_eV": -0.9}, "Br 4p": {"electrons_per_atom": 5.6, "centre_eV": -2.94, "lower_mark_eV": -4.2, "upper_mark_eV": -0.6}, "Cl 3p": {"electrons_per_atom": 5.6, "centre_eV": -3.58, "lower_mark_eV": -4.6, "upper_mark_eV": -0.9}}, "shares_within_0.3_eV_of_the_valence_band_top_percent": {"Ag 4d": 46, "Br 4p": 45, "Cl 3p": 8, "the rest": 1}, "shares_within_0.3_eV_of_the_conduction_band_bottom_percent": {"Br 4p": 4, "Cl 3p": 2, "Ag 4d": 1, "the rest": 94}, "shares_of_the_highest_filled_state_percent": {"Br 4p": 48, "Ag 4d": 44, "Cl 3p": 7}, "shares_of_the_lowest_empty_state_percent": {"the rest": 100}}, "ground_state": {"method": "r²SCAN+rVV10", "program": "our DFT code", "energy_above_hull_meV_per_atom": 84, "magnetic_order": "none"}, "notes_on_the_results": {"notes": ["The rest of the states lies in shells that aren't named, such as most elements' outer s, or in no orbital, as between the atoms. At the conduction-band bottom it is so large that the named shells are a poor description. Most metals' empty p shells aren't projected on, so their neighbours' counts and shares take in part of that weight."]}, "run_times": {"this_property": ["Our DFT code, r²SCAN+rVV10 single point with density of states (6 atoms, 147 k-points, 1,350-point k-mesh for the density of states): 17 s on 16 vCPUs (Intel Xeon)."]}}